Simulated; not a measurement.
{"molecule": "Pd(allyl)2", "what": "How bis(allyl)palladium ionises, takes up an electron and breaks into ions, in the gas", "formula": "C6H10Pd", "ligands": {"allyl": "allyl"}, "about": "Each species is calculated as one molecule in vacuum, in its lowest form found. Molecules are chosen to fill series, and some have never been made.", "series": ["The ions of M(allyl)2, in the gas", "The ions of Pd(allyl)X, in the gas", "The ions of PdX2, in the gas", "The ions of PdCp₂₋ₙ(allyl)ₙ, in the gas", "The ions of Pd(allyl)₂₋ₙHₙ, in the gas", "The ions of Pd(allyl)₂₋ₙFₙ, in the gas", "The ions of Pd(allyl)₂₋ₙ(OH)ₙ, in the gas", "Ions by the loss of allyl from M(allyl)2, in the gas", "Ions by the loss of X from Pd(allyl)X, in the gas", "Ions by the loss of allyl from Pd(allyl)X, in the gas", "Ions by the loss of X from PdX2, in the gas"], "method": {"program": "PySCF 2.15.1, with density fitting. Our own code converges most of its orbitals, by direct minimisation, moves the atoms, and does some of its sums in a faster order.", "structures": "Relaxed in ωB97X-D3(BJ) and def2-TZVP (def2-SVP on C and H past 12 atoms), with core potentials beyond Kr, and with diffuse s and p functions for an anion. Differences of its forces gave the harmonic vibrations. Hirshfeld's charges and spins rest on spherical, spin-restricted Hartree–Fock atoms in their ground configurations, with fractional fillings.", "search": "A neutral's shapes, conformers and spins were searched with the learned potential OrbMol-v2, and then with DFT. Each ion was relaxed in its likely spins, first in def2-SVP, from the neutral's structure, from forms that the potential proposed and, with up to 8 atoms, from stretched and bent ones. It's the lowest form that any start reached, even if its bonds changed. Other isomers weren't searched for, and may lie lower.", "energies": "Differences of single points on those structures, with all electrons and scalar relativity (X2C), in x2c-TZVPPall with diffuse s, p and d functions (on H, x2c-TZVPall with a diffuse s). Each electronic state is the lowest found in ωB97X-D3(BJ), and the other methods start from it. Open shells are unrestricted, and so is a singlet where that was found to lower it. The main method is ωB97M-V, whose VV10 term is added after convergence, and B2GP-PLYP is a double hybrid. Each species has the spin that is lowest in ωB97M-V, unless all three other functionals put another lower. PBE0, and r²SCAN more so, tend to spread a hole or an extra electron too widely, which makes such ions too stable. An anion counts only if it holds its electron, in ωB97M-V and at its own structure, since the energy of one that doesn't depends on the basis.", "CCSD(T)": "On BHandHLYP's determinant of the same state, in x2c-QZVPPall with diffuse s to f functions (on H, x2c-TZVPPall with diffuse s and p). The empty orbitals are cut to the natural ones with fillings over about 10⁻⁴, and MP2 adds the rest. The valence is correlated, with the outer core of groups 1 to 12 and the filled d shell of groups 13 and 14. It isn't extrapolated to a complete basis.", "shared_terms": "Every method's value includes the same spin–orbit shift, from two-component X2C with Boettger's screening, in a split-valence basis, with 30% exact and 70% non-collinear Slater exchange, whose spin part is scaled where a transition metal's spin would otherwise change. In tests that scaling itself lowered a state by up to 0.14 eV (2% of an ionisation energy), and which states had it isn't recorded. The shift can also miss much of a degenerate level's lowering, which matters most in small radicals of heavy metals. Adiabatic values and thresholds are for 0 K, with the same unscaled zero-point energies. Vertical ones have none. An affinity is positive where the anion lies below the neutral.", "neutrals_whose_search_was_refined_in_PBE0-D3(BJ)_in_dft": ["Pd(allyl)2", "Pd(allyl)", "allyl"]}, "checks_against_measurements": ["On 24 measured vertical ionisation energies of transition metals' compounds (d⁰ and d¹⁰ halides and oxides, metallocenes and two carbonyls), ωB97M-V is off by a mean of 0.22 eV (2.3%), which passes the limit of 5% that was set beforehand, as do its trends. It had no case like this one, so this counts as unchecked.", "On 23 measured adiabatic ionisation energies of transition metals' compounds (small oxides, carbonyls, Cp compounds and three monofluorides), ωB97M-V is off by a mean of 0.22 eV (2.9%), which passes the limit of 5% that was set beforehand, as do its trends. It had no case like this one, so this counts as unchecked.", "On 36 measured adiabatic electron affinities of transition metals' compounds (mostly oxides and carbonyls, with only two halides), ωB97M-V is off by a mean of 0.20 eV (9.8%), which passes the limit of 12% that was set beforehand, as do its trends. It had no case like this one, so this counts as unchecked.", "On 14 measured vertical detachment energies (two thirds of them of metal halides' closed-shell anions), ωB97M-V is off by a mean of 0.13 eV (2.7%), but that is too few to judge. It gave no value for 1 more. Its mean signed error is -2.0%, and its largest is 0.22 eV. Its differences between related molecules are 17% off, and 5 of the 5 that are clearly not zero have the right sign. The other methods' mean errors are PBE0-D3(BJ) 11.1% on 14, r²SCAN-D4 15.0% on 14, B2GP-PLYP-D3(BJ) 5.4% on 14, CCSD(T) 1.2% on 14.", "On 16 measured thresholds of dissociative ionisation (of halomethanes, three hydrides and three carbonyls), ωB97M-V is off by a mean of 0.25 eV (2.1%), which passes the limit of 3% that was set beforehand, as do its trends. It had no case like this one, so this counts as unchecked.", "Vertical affinities and the other thresholds have no check of their own."], "check_of_the_search": "120 of these molecules, of up to 25 atoms, were drawn at random and calculated again from other starts, with twice the search. Of 63 main-group ones, 59 kept their ionisation energies and adiabatic affinity within 0.05 eV (about 0.5% of an ionisation energy), and in 1 a value changed by over 0.2 eV or only one search found the ion. Of 57 with a transition metal, 54 kept their ionisation energies and adiabatic affinity within 0.05 eV (about 0.5% of an ionisation energy), and in none a value changed by over 0.2 eV or only one search found the ion.", "check_in_a_second_code": "Psi4 1.11 repeated ωB97M-V's single points for 56 small molecules drawn at random, from its own first guess and with no search for the electronic state. Of 99 adiabatic ionisation energies and affinities, 88 agree within 0.02 eV (about 0.2% of an ionisation energy, or 1% of an affinity), and 9 differ by over 0.1 eV. In 8 of those Psi4's total energies are the higher, as they would be if it stopped in a higher state. The median difference is 0.3 meV. ", "doubts": ["Some of these results are doubtful; see the notes after them."], "ionisation": {"vertical_ionisation_energy": {"eV": {"ωB97M-V": 7.7, "PBE0-D3(BJ)": 7.61, "r²SCAN-D4": 7.59, "B2GP-PLYP-D3(BJ)": 7.84, "CCSD(T)": 7.74}, "agreement": "They agree on its sign, and span 0.25 eV (3% of ωB97M-V's).", "of_which_eV": {"spin–orbit": 0.0}}, "adiabatic_ionisation_energy": {"eV": {"ωB97M-V": 7.35, "PBE0-D3(BJ)": 7.29, "r²SCAN-D4": 7.24, "B2GP-PLYP-D3(BJ)": 7.51, "CCSD(T)": 7.43}, "agreement": "They agree on its sign, and span 0.27 eV (4% of ωB97M-V's).", "of_which_eV": {"zero-point": -0.03, "spin–orbit": 0.0}}, "the_ion's_relaxation_from_the_neutral's_structure_in_ωB97M-V_eV": -0.32, "the_orbital_that_is_emptied_in_ωB97M-V": {"percent_on": {"C 2p": 96}, "rms_radius_Å": 2.3, "without_that_electron_it_is_a": "doublet"}}, "attachment": {"adiabatic_electron_affinity": {"eV": {"ωB97M-V": -0.06, "PBE0-D3(BJ)": -0.04, "r²SCAN-D4": 0.04, "B2GP-PLYP-D3(BJ)": -0.19, "CCSD(T)": -0.11}, "agreement": "They leave its sign open, as one is within 0.05 eV of zero, and span 0.23 eV (383% of ωB97M-V's).", "of_which_eV": {"zero-point": 0.18, "spin–orbit": 0.0}}, "anion's_vertical_detachment_energy": {"eV": {"ωB97M-V": 0.79, "PBE0-D3(BJ)": 0.74, "r²SCAN-D4": 0.72, "B2GP-PLYP-D3(BJ)": 0.54, "CCSD(T)": 0.65}, "agreement": "They agree on its sign, and span 0.25 eV (32% of ωB97M-V's).", "of_which_eV": {"spin–orbit": 0.0}}, "the_extra_electron's_orbital_in_the_relaxed_anion_in_ωB97M-V": {"percent_on": {"C 2p": 72, "Pd 4d": 23, "beyond the free atoms' filled and partly filled shells": 4}, "rms_radius_Å": 2.5, "without_that_electron_it_is_a": "singlet"}, "notes": ["At the neutral's structure, Pd(allyl)2⁻ isn't bound in these calculations, so no vertical affinity is given.", "In ωB97M-V the anion lies above the neutral and a free electron, so it's at best metastable."]}, "breaking": {"a_threshold_is": "The least energy that an electron has to bring, for two parts at rest in their lowest forms. An ion can appear later than that, since no barrier or rate of breaking is calculated, and attachment happens only at the molecule's resonances, which aren't calculated either. A negative threshold means that the step gives out energy. To break a bond into neutrals or an ion pair, an electron usually has to excite the molecule first, which can take several eV more than the energy given. Only the breaks that are listed were calculated, and another, such as one within a ligand or the loss of H2 or HX, may need less.", "breaks": [{"parts": [{"species": "Pd(allyl)", "name": "(allyl)palladium", "spins": {"Pd(allyl)": "doublet", "Pd(allyl)⁺": "singlet", "Pd(allyl)⁻": "singlet"}, "in_ωB97M-V_eV": {"adiabatic ionisation energy": 6.33, "adiabatic electron affinity, to Pd(allyl)⁻ (rearranged)": 0.8}, "notes": ["Pd(allyl)⁻ has 1 stretched or broken Pd–C bond (3.87 Å).", "In the search's def2-SVP, the lowest form with the neutral's bonds is a singlet 0.5 eV higher, which may not be a minimum."]}, {"species": "allyl", "name": "allyl radical", "spins": {"allyl": "doublet", "allyl⁺": "singlet", "allyl⁻": "singlet"}, "in_ωB97M-V_eV": {"adiabatic ionisation energy": 8.01, "adiabatic electron affinity": 0.49}}], "thresholds": [{"bond dissociation energy at 0 K": "Pd(allyl)2 → Pd(allyl) + allyl", "eV": {"ωB97M-V": 2.87, "PBE0-D3(BJ)": 2.92, "r²SCAN-D4": 3.0, "B2GP-PLYP-D3(BJ)": 3.19, "CCSD(T)": 3.26}, "agreement": "They agree on its sign, and span 0.39 eV (14% of ωB97M-V's).", "of_which_eV": {"zero-point": -0.19, "spin–orbit": 0.0}}, {"dissociative ionisation": "e⁻ + Pd(allyl)2 → Pd(allyl)⁺ + allyl + 2 e⁻", "eV": {"ωB97M-V": 9.2, "PBE0-D3(BJ)": 9.27, "r²SCAN-D4": 9.35, "B2GP-PLYP-D3(BJ)": 9.42, "CCSD(T)": 9.5}, "agreement": "They agree on its sign, and span 0.30 eV (3% of ωB97M-V's).", "of_which_eV": {"zero-point": -0.12, "spin–orbit": 0.0}, "dissociation_energy_of_Pd(allyl)2⁺_into_these_in_ωB97M-V_eV": 1.85}, {"dissociative ionisation": "e⁻ + Pd(allyl)2 → Pd(allyl) + allyl⁺ + 2 e⁻", "eV": {"ωB97M-V": 10.88, "PBE0-D3(BJ)": 11.11, "r²SCAN-D4": 11.31, "B2GP-PLYP-D3(BJ)": 11.17, "CCSD(T)": 11.35}, "agreement": "They agree on its sign, and span 0.47 eV (4% of ωB97M-V's).", "of_which_eV": {"zero-point": -0.13, "spin–orbit": 0.0}, "dissociation_energy_of_Pd(allyl)2⁺_into_these_in_ωB97M-V_eV": 3.53}, {"dissociative attachment": "e⁻ + Pd(allyl)2 → Pd(allyl)⁻ (rearranged) + allyl", "eV": {"ωB97M-V": 2.07, "PBE0-D3(BJ)": 2.01, "r²SCAN-D4": 2.01, "B2GP-PLYP-D3(BJ)": 2.14, "CCSD(T)": 2.17}, "agreement": "They agree on its sign, and span 0.16 eV (8% of ωB97M-V's).", "of_which_eV": {"zero-point": -0.22, "spin–orbit": 0.0}, "dissociation_energy_of_Pd(allyl)2⁻_into_these_in_ωB97M-V_eV": 2.01}, {"dissociative attachment": "e⁻ + Pd(allyl)2 → Pd(allyl) + allyl⁻", "eV": {"ωB97M-V": 2.38, "PBE0-D3(BJ)": 2.52, "r²SCAN-D4": 2.66, "B2GP-PLYP-D3(BJ)": 2.73, "CCSD(T)": 2.79}, "agreement": "They agree on its sign, and span 0.41 eV (17% of ωB97M-V's).", "of_which_eV": {"zero-point": -0.27, "spin–orbit": 0.0}, "dissociation_energy_of_Pd(allyl)2⁻_into_these_in_ωB97M-V_eV": 2.32}, {"ion pair": "e⁻ + Pd(allyl)2 → Pd(allyl)⁺ + allyl⁻ + e⁻", "eV": {"ωB97M-V": 8.71, "PBE0-D3(BJ)": 8.87, "r²SCAN-D4": 9.02, "B2GP-PLYP-D3(BJ)": 8.95, "CCSD(T)": 9.02}, "agreement": "They agree on its sign, and span 0.31 eV (4% of ωB97M-V's).", "of_which_eV": {"zero-point": -0.2, "spin–orbit": 0.0}}]}], "notes": ["In ωB97M-V the lowest dissociative ionisation here is e⁻ + Pd(allyl)2 → Pd(allyl)⁺ + allyl + 2 e⁻, at 9.20 eV. It's the lowest in the other methods too.", "In ωB97M-V the lowest dissociative attachment here is e⁻ + Pd(allyl)2 → Pd(allyl)⁻ (rearranged) + allyl, at 2.07 eV. It's the lowest in the other methods too.", "Of the thresholds given, the lowest whose ion keeps its own bonds is e⁻ + Pd(allyl)2 → Pd(allyl) + allyl⁻, at 2.38 eV."]}, "structures": [{"species": "Pd(allyl)2", "spin": "singlet", "in_ωB97X-D3(BJ)": {"parts": [{"part": "Pd", "count": 1, "Hirshfeld_charge_e": 0.54}, {"part": "allyl", "count": 2, "distances_Å": {"Pd–C": [2.132, 2.164, 2.164]}, "Hirshfeld_charge_e": -0.27}], "angles_degrees": {"allyl–Pd–allyl": [180]}, "zero_point_energy_eV": 3.873, "atoms_Å": "Pd 0.000 0.000 0.000; C -1.648 -0.012 -1.401; C -1.599 1.220 -0.708; C -1.605 1.268 0.705; H -2.250 -0.837 -1.004; H -1.491 -0.020 -2.483; H -1.260 2.108 -1.254; H -2.203 0.546 1.273; H -1.416 2.221 1.206; C 1.650 0.013 1.400; C 1.599 -1.219 0.708; C 1.603 -1.270 -0.705; H 1.495 0.023 2.481; H 2.252 0.838 1.000; H 1.260 -2.107 1.257; H 2.202 -0.550 -1.275; H 1.412 -2.224 -1.203"}}, {"species": "Pd(allyl)2⁺", "spin": "doublet", "⟨S²⟩_in_ωB97M-V": 0.79, "starts_relaxed": {"by the learned potential": 28, "by DFT": 3}, "in_ωB97X-D3(BJ)": {"parts": [{"part": "Pd", "count": 1, "Hirshfeld_charge_e": 0.61, "Hirshfeld_spin": 0.11}, {"part": "allyl", "count": 2, "distances_Å": {"Pd–C": [2.179, 2.19, 2.252]}, "Hirshfeld_charge_e": 0.2, "Hirshfeld_spin": 0.45}], "angles_degrees": {"allyl–Pd–allyl": [160]}, "zero_point_energy_eV": 3.844, "atoms_Å": "Pd 0.000 0.000 0.000; C -1.550 -0.335 -1.511; C -1.623 0.997 -1.059; C -1.850 1.246 0.307; H -2.111 -1.127 -1.002; H -1.227 -0.547 -2.534; H -1.296 1.813 -1.714; H -2.374 0.509 0.929; H -1.736 2.255 0.716; C 1.820 -0.412 1.252; C 1.636 -1.412 0.279; C 1.592 -1.044 -1.080; H 1.680 -0.636 2.314; H 2.338 0.523 1.001; H 1.315 -2.414 0.582; H 2.153 -0.172 -1.439; H 1.299 -1.778 -1.836"}}, {"species": "Pd(allyl)2⁻", "spin": "doublet", "⟨S²⟩_in_ωB97M-V": 0.78, "starts_relaxed": {"by the learned potential": 24, "by DFT": 3}, "in_ωB97X-D3(BJ)": {"parts": [{"part": "Pd", "count": 1, "Hirshfeld_charge_e": 0.44, "Hirshfeld_spin": 0.35}, {"part": "allyl", "count": 1, "distances_Å": {"Pd–C": [2.138, 2.262, 2.356]}, "Hirshfeld_charge_e": -0.72, "Hirshfeld_spin": 0.25}, {"part": "allyl", "count": 1, "distances_Å": {"Pd–C": [2.135, 2.188, 2.743]}, "Hirshfeld_charge_e": -0.72, "Hirshfeld_spin": 0.4}], "angles_degrees": {"allyl–Pd–allyl": [166]}, "zero_point_energy_eV": 3.694, "atoms_Å": "Pd 0.000 0.000 0.000; C -0.039 -2.087 0.869; C -1.012 -1.221 1.434; C -0.750 -0.084 2.232; H -0.372 -2.935 0.262; H 0.942 -2.200 1.346; H -2.055 -1.374 1.121; H -1.581 0.540 2.574; H 0.198 0.017 2.772; C 1.010 0.515 -1.809; C 0.530 1.735 -1.223; C -0.770 2.260 -1.350; H 0.477 0.109 -2.679; H 2.093 0.341 -1.825; H 1.248 2.336 -0.647; H -1.521 1.768 -1.977; H -1.078 3.138 -0.775"}}], "notes_on_the_results": {"doubts": ["ωB97M-V is 0.47 eV from CCSD(T) for e⁻ + Pd(allyl)2 → Pd(allyl) + allyl⁺ + 2 e⁻ (and over 0.35 eV for 2 more thresholds), so the main value is unsure.", "In the reference determinant of B2GP-PLYP-D3(BJ), Pd(allyl)2⁺ is a mixture of spins (⟨S²⟩ is 0.94, against 0.75 for a pure doublet), which makes B2GP-PLYP-D3(BJ) less sure.", "In the reference determinant of B2GP-PLYP-D3(BJ), Pd(allyl)2⁺ at the neutral's structure is a mixture of spins (⟨S²⟩ is 0.95, against 0.75 for a pure doublet), which makes B2GP-PLYP-D3(BJ) less sure."]}, "run_times": ["ωB97X-D3(BJ) relaxations of a neutral species, with its vibrations, and its single points in four functionals and with spin–orbit coupling, and its ions at that structure, its Hartree–Fock orbitals and its dipole in small fields, in PySCF (17 atoms): 925 s on 8 vCPUs (AMD EPYC).", "CCSD(T) in a quadruple-zeta basis, in PySCF, 5 runs (17 atoms): 1,616 to 10,391 s each on 32 vCPUs (AMD EPYC).", "search over the ions' shapes, conformers and spins, with the learned potential OrbMol-v2, 3 runs (8 to 17 atoms): 35 to 156 s each on 4 vCPUs (AMD EPYC).", "ωB97X-D3(BJ) relaxations of a cation, with its vibrations, and its single points in four functionals and with spin–orbit coupling, in PySCF (17 atoms): 1,232 s on 8 vCPUs (AMD EPYC).", "ωB97X-D3(BJ) relaxations of an anion, with its vibrations, and its single points in four functionals and with spin–orbit coupling, in PySCF (17 atoms): 765 s on 8 vCPUs (AMD EPYC).", "ωB97X-D3(BJ) relaxations of a neutral species, with its vibrations, and its single points in four functionals and with spin–orbit coupling, and its ions at that structure, its Hartree–Fock orbitals and its dipole in small fields, in PySCF, 2 runs (8 to 9 atoms): 275 to 984 s each on 4 vCPUs (AMD EPYC).", "CCSD(T) in a quadruple-zeta basis, in PySCF, 6 runs (9 atoms): 86 to 948 s each on 16 vCPUs (AMD EPYC).", "ωB97X-D3(BJ) relaxations of a cation, with its vibrations, and its single points in four functionals and with spin–orbit coupling, in PySCF, 2 runs (8 to 9 atoms): 130 to 402 s each on 4 vCPUs (AMD EPYC).", "ωB97X-D3(BJ) relaxations of an anion, with its vibrations, and its single points in four functionals and with spin–orbit coupling, in PySCF, 2 runs (8 to 9 atoms): 205 to 1,003 s each on 4 vCPUs (AMD EPYC, Intel Xeon).", "CCSD(T) in a quadruple-zeta basis, in PySCF, 3 runs (8 atoms): 22 to 119 s each on 4 vCPUs (AMD EPYC)."]}